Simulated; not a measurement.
{"formula": "SrNbF6", "space_group": "C2", "property": "magnetic ground state among collinear orders", "method": {"name": "r²SCAN", "program": "dft", "known_error": "On insulators without a U in our tests, it told rightly whether a magnet has a net moment or is an antiferromagnet in 124 of 135, missed measured ordered moments by 0.4 μB on average, and gave an order to 9 of 22 that really have none. Its competing phases and elements may have used any of our builds. Put on one zero, their energies agreed within 0.13 meV per atom in nine of ten, but about one magnetic run in fifty ended in another state."}, "notes": ["The moments are spins alone, and a site's is that within a sphere whose radius is about 0.4 of its atom's shortest bond. That holds only a third to three quarters of a 4d or 5d ion's spin."], "caution": "Some of these results are doubtful; see the notes after them.", "structure": {"cell": {"a": 4.993, "b": 10.192, "c": 5.372, "beta": 91.53}, "sites": [["Sr", "2a", 0, 0, 0], ["Nb", "2b", 0, 0.6788, 0.5], ["F", "4c", 0.1165, 0.8212, 0.2769], ["F", "4c", 0.1237, 0.5368, 0.2714], ["F", "4c", 0.1756, 0.1671, 0.2839]], "relaxed_in": "r²SCAN", "starting_structure": "a calculated one from the Alexandria database"}, "values": {"magnetic_order": "antiferromagnetic", "kind_of_order_is_decided_in_this_method": false, "net_moment_μB_per_formula_unit": 0.0, "site_moments_μB": {"Nb": [0.48, -0.48]}, "list_of_orders_from_another_structure_or_filling": [{"order": "the ground state's order (spins opposed in half of the Nb–Nb pairs at 5.39 Å and 2/3 at 5.44 Å)", "energy_meV_per_magnetic_atom": -166}, {"order": "spins opposed in none of the Nb–Nb pairs at 5.39 Å and 2/3 at 5.44 Å", "energy_meV_per_magnetic_atom": -160}, {"order": "spins opposed in all of the Nb–Nb pairs at 5.39 Å and 2/3 at 5.44 Å", "energy_meV_per_magnetic_atom": -160}, {"order": "parallel spins", "energy_meV_per_magnetic_atom": 0}]}, "ground_state": {"method": "r²SCAN", "program": "dft", "energy_above_hull_meV_per_atom": 66}, "notes_on_the_results": {"notes": ["By their coarse meshes of k-points, the list's energies can be several meV off.", "The crystal's relaxation began in space group P312 with 8 atoms in the primitive cell, and didn't keep that symmetry.", "The magnetic order is undecided, since the lowest states are too close to rank with confidence. One of them has a net moment of 1.0 μB per formula unit, and the values are for another. Spins are opposed in all of the Nb–Nb pairs at 4.99 Å and in half at 5.37 Å.", "This is the lowest state found from eight collinear starts. The list's distances and energies, per Nb, are from rougher runs with fewer k-points, on the structure to which parallel spins first relaxed. With the two compared states relaxed and with the full k-points, this state lies 0.1 meV per Nb below parallel spins. The gap depends on the order: in r²SCAN and on the same k-points, another state, with a net moment of 1.0 μB per formula unit, has a gap that is 0.10 eV narrower. The list leaves out further states, from +5.4 up. In the list, the state at 0 is a metal.", "Parallel spins gain 223 meV per Nb on leaving the crystal's symmetry, under which the electrons share a degenerate level's orbitals equally. That comes from filling some of those orbitals rather than others, together with the distortion, and mostly from the filling if the atoms hardly move. The comparison of the orders allows for it.", "The list is from before parallel spins gained 223 meV per Nb, so its differences hold much of that gain, and aren't couplings of the spins.", "Without a U, the gap in r²SCAN of a compound with moments on an open d shell can be several times too narrow."]}}